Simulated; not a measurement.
{"formula": "AgAl4", "space_group": "I4/mmm", "property": "plasma frequency and Fermi velocity", "method": {"name": "r²SCAN", "program": "The DFT code and BoltzTraP2 26.3.1", "known_error": "In our tests on 28 metals, its plasma frequencies missed the measured ones by 13% in the median and were mostly too high, most of all in the magnets Fe and FeSn, at 1.7 and 2.6 times the measured."}, "notes": ["BoltzTraP2 interpolated the bands from 1596 irreducible k-points. The sums over the Fermi surface are at 300 K, without spin–orbit coupling. The plasma frequency is Drude's, unscreened. All electrons are taken to have one mean free path λ, which isn't calculated. Correlations that make electrons heavier are left out."], "caution": "The crystal's structure or ground state is in some doubt; see the notes after the results.", "values": {"plasma_frequency_eV": 9.09, "rms_fermi_velocity_1e5_m_per_s": 12.4, "resistivity_times_mean_free_path_1e-16_ohm_m2": 7.75, "lowest_plasma_frequency_eV": 7.35, "highest_plasma_frequency_eV": 9.85, "resistivity_times_mean_free_path_along_best_axis_1e-16_ohm_m2": 6.8, "resistivity_times_mean_free_path_along_worst_axis_1e-16_ohm_m2": 10.8}, "structure": {"cell": {"a": 2.864, "c": 19.718}, "sites": [["Ag", "2a", 0, 0, 0], ["Al", "4e", 0, 0, 0.2003], ["Al", "4e", 0, 0, 0.3992]], "relaxed_in": "r²SCAN", "starting_structure": "a calculated one from the Alexandria database"}, "ground_state": {"method": "r²SCAN", "program": "dft", "energy_above_hull_meV_per_atom": 26, "magnetic_order": "none"}, "notes_on_the_results": {"notes": ["The plasma frequency is 9.85 eV in the ab plane and 7.35 along c, with a root mean square of 9.09. On their own k-mesh, these sums have 0.33 states per eV and atom at the Fermi level.", "The resistivity times λ is 6.80 × 10⁻¹⁶ Ω m² in the ab plane and 10.8 along c, with a harmonic mean of 7.75.", "The remaining notes are on the crystal's structure and ground state.", "Another structure of this formula, one from Alexandria in space group R-3m, lies 16 meV per atom below the crystal."]}, "run_times": {"this_property": ["r²SCAN single point with band energies, 5 runs (5 atoms, 675 k-points): from 4 s (bands at 106 k-points) to 15 s (bands at 320 k-points) on 4 vCPUs, summing to 47 s.", "r²SCAN single point with band energies, 2 runs (5 atoms, 675 k-points): 7 s (bands at 572 k-points) and 9 s (bands at 1,596 k-points) on 16 vCPUs (Intel Xeon).", "BoltzTraP2, band interpolation and Boltzmann transport, 4 runs (5 atoms): from 10 s (5 bands, 106 irreducible k-points) to 22 s (6 bands, 1,596 irreducible k-points) on 4 vCPUs (Intel Xeon), summing to 55 s.", "Together these used 11 vCPU-minutes."]}}